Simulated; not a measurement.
{"formula": "CoMn4O8", "space_group": "C2/m", "property": "band gap", "method": {"name": "HSE06, without phonons or spin–orbit coupling", "program": "dft", "known_error": "In our tests on 44 magnetic insulators of 3d metals, HSE06 missed the measured gap, mostly an edge of absorption, by 0.7 eV on average, and was usually too wide."}, "notes": ["The least direct gap is taken within one spin.", "If this gap lies between the filled and the empty d levels of Co, HSE06 may overstate it, since in pyrite it sets such levels over 1 eV farther apart than GW does (Zhang and Jiang, 2021, Front. Chem. 9, 747972).", "HSE06's band edges were sought on its k-mesh, at points where the ground state's bands lie at or near their edges, and where its own levels pointed to a narrower gap. So a place that symmetry doesn't fix is usually taken from those bands, and is only rough.", "HSE06 can hold up moments and open a false gap in a compound that is really a metal, as many with one d electron or a mixed valence are.", "Coordinates of k are in the reciprocal axes of the conventional cell.", "The remaining notes are on the crystal's structure and ground state.", "r²SCAN+U can choose the wrong magnetic order, or give one to a crystal that really has none."], "caution": "The crystal's structure or ground state is in some doubt; see the notes after the results.", "values": {"band_gap_eV": 1.27, "gap_type": "indirect", "valence_top_at": "Γ", "conduction_bottom_at": "zone-boundary point k = (1, 0, 0)", "least_direct_gap_eV": 1.89, "least_direct_gap_at": "near k = (0, 0.4, 0)", "sizes_of_the_largest_moments_within_atomic_spheres_μB": {"Mn": 4.26}}, "structure": {"cell": {"a": 10.13, "b": 5.683, "c": 5.975, "beta": 121.63}, "sites": [["Co", "2a", 0, 0, 0], ["Mn", "2b", 0, 0.5, 0], ["Mn", "2c", 0, 0, 0.5], ["Mn", "4e", 0.25, 0.25, 0], ["O", "4i", 0.2249, 0, 0.1885], ["O", "4i", 0.2464, 0, 0.7859], ["O", "8j", 0.0279, 0.2451, 0.8066]], "relaxed_in": "r²SCAN+U (U = 2.3 eV on Co and 1.7 eV on Mn)", "starting_structure": "a calculated one from the Alexandria database"}, "ground_state": {"method": "r²SCAN+U", "program": "dft", "energy_above_hull_meV_per_atom": 89, "band_gap_eV": 0.0, "magnetic_order": "ferromagnetic", "kind_of_order_is_decided_in_this_method": false}, "notes_on_the_results": {"notes": ["Both edges belong to the majority spin.", "The structure was relaxed as a metal's, since r²SCAN+U leaves it no gap.", "The remaining notes are on the crystal's structure and ground state.", "The crystal comes out as a metal with its U, which suits insulators: a U favours moments, and an order of charges or orbitals that would open a gap can be missed."]}, "run_times": {"this_property": ["HSE06 single point with band energies, 2 runs (13 atoms, 5×5×5 k-mesh, spin-polarised): 95 s (bands at 8 k-points) and 96 s (bands at 7 k-points) on 16 vCPUs (AMD EPYC)."]}}